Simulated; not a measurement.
{"formula": "LaPdBN", "space_group": "P4/nmm", "property": "relaxed structure and formation energy", "method": {"name": "r²SCAN", "program": "dft", "known_error": "On compounds other than oxides and halides in our tests, it missed measured formation enthalpies by 0.06 eV per atom and volumes by 1.6% on average. Its competing phases and elements may have used any of our builds. Put on one zero, their energies agreed within 0.13 meV per atom in nine of ten, but about one magnetic run in fifty ended in another state."}, "notes": ["A learned potential took the relaxation's first steps, and DFT finished it. No distortion of lower symmetry was looked for, except any that an order of spins or orbitals brings, so the crystal may be unstable against one.", "The hull is built from a list of measured and predicted phases of these elements, in the same method. Most of those were relaxed by a learned potential and then loosely by DFT, which in a few left the potential's cell as it was.", "In our tests the cohesive energies of 22 transition metals missed by 0.4 eV per atom on average, and a compound carries its elements' errors in proportion.", "The states at the Fermi level are averaged over about 0.1 eV.", "Our list of phases has no other structure of this formula, so none was compared."], "values": {"formation_energy_eV_per_atom": -1.121, "energy_above_hull_meV_per_atom": 50, "cohesive_energy_eV_per_atom": 5.87, "band_gap_eV": 0.0, "states_at_fermi_level_per_eV_per_atom": 0.39, "unenhanced_sommerfeld_coefficient_mJ_per_K2_per_mol_of_atoms": 0.92, "density_g_per_cm3": 7.74, "volume_Å3_per_atom": 14.49, "magnetic_order": "none", "dimensions_of_bonding": 3, "is_polar": false, "nearest_neighbours_Å": {"B–N": 1.41, "Pd–B": 2.32, "La–N": 2.51}, "neighbours": {"La": "5 N (1 at 2.51 and 4 at 2.72 Å), 4 B at 3.03 Å, 4 Pd at 3.24 Å and 8 La (4 at 3.77 and 4 at 3.85 Å)", "Pd": "4 B at 2.32 Å, 4 Pd at 2.72 Å and 4 La at 3.24 Å [PdB₄ tetrahedron]", "B": "1 N at 1.41 Å and 4 Pd at 2.32 Å", "N": "1 B at 1.41 Å and 5 La (1 at 2.51 and 4 at 2.72 Å)"}, "lowest_mixture_of_other_formulas": [{"formula": "LaBN2", "space_group": "P-1", "share_of_atoms": 0.5, "formation_energy_eV_per_atom": -1.564, "structure_is_from": "the Materials Project"}, {"formula": "LaPd3", "space_group": "Pm-3m", "share_of_atoms": 0.229, "formation_energy_eV_per_atom": -0.82, "structure_is_from": "the Materials Project"}, {"formula": "LaB6", "space_group": "Pm-3m", "share_of_atoms": 0.146, "formation_energy_eV_per_atom": -0.628, "structure_is_from": "the Materials Project"}, {"formula": "La3Pd5", "space_group": "Fdd2", "share_of_atoms": 0.125, "formation_energy_eV_per_atom": -0.879, "structure_is_by_analogy": true}], "energy_above_that_mixture_meV_per_atom": 50}, "structure": {"origin_choice": 2, "cell": {"a": 3.851, "c": 7.814}, "sites": [["La", "2c", 0.25, 0.25, 0.3334], ["Pd", "2a", 0.75, 0.25, 0], ["B", "2c", 0.25, 0.25, 0.8353], ["N", "2c", 0.25, 0.25, 0.6547]], "relaxed_in": "r²SCAN", "before_relaxation": {"source": "a calculated one from the Alexandria database", "space_group": "P4/nmm", "origin_choice": 2, "cell": {"a": 3.871, "c": 7.82}, "sites": [["La", "2c", 0.25, 0.25, 0.3344], ["Pd", "2a", 0.75, 0.25, 0], ["B", "2c", 0.25, 0.25, 0.8343], ["N", "2c", 0.25, 0.25, 0.6536]]}}, "notes_on_the_results": {"notes": ["Through its 5 N, La shares edges with 8 La, and corners with 4 La (La–N–La 176°). That count leaves out Pd and B.", "The formation energy is relative to double hcp La, fcc Pd (ferromagnetic in r²SCAN, unlike the real metal; the moments lower that metal by about 10 meV per Pd atom), α-rhombohedral B and N₂ molecules.", "No lower state came from starting with parallel or opposed spins."]}, "run_times": {"relaxation_and_ground_state": ["The learned potential PET-MAD, first guess at the structure, which DFT may not use (8 atoms): 13 s on 4 vCPUs (AMD EPYC).", "r²SCAN single point, 11 runs: from 7 s (8 atoms, 294 k-points, light settings) to 18 s (16 atoms, 196 k-points, spin-polarised, light settings) on 4 vCPUs, summing to 2.0 min.", "r²SCAN single point, 2 runs (16 atoms, spin-polarised, light settings): 5 s (150 k-points) and 8 s (147 k-points) on 16 vCPUs (AMD EPYC).", "r²SCAN relaxation (8 atoms, 384 k-points, 6 steps): 12 s on 4 vCPUs (Intel Xeon).", "r²SCAN relaxation (8 atoms, 810 k-points, 5 steps): 9 s on 16 vCPUs (AMD EPYC).", "r²SCAN single point with band energies (8 atoms, 384 k-points, bands at 175 k-points): 14 s on 4 vCPUs (AMD EPYC).", "Together these used 17 vCPU-minutes."]}}